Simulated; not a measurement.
{"material": "amorphous Sc₀.₈Mg₀.₂O₁.₄ on 4H-SiC", "family": "amorphous insulators on GaN and silicon carbide", "design": {"channel": "4H-SiC", "host": "Sc", "guest": "Mg", "share": 0.2, "nitrogen": 0}, "what": "one periodic stack of amorphous Sc₀.₈Mg₀.₂O₁.₄ and 4H-SiC(0001), with two interfaces", "formula": "Mg9Sc36C120H24O75Si120", "method": "Quenched from the melt with the learned potential PET-MAD, and partly relaxed in r²SCAN with the channel's inner planes held. The barriers use this stack's line-up, HSE06 edges for the channel, and dielectric-dependent PBE0 edges for the vibrating glass. The channel is two mirrored halves, whose backs are capped with hydrogen and face each other across a gap.", "check_against_measurements": {"summary": "Barriers for holes were compared with 18 photoemission values from three groups, mostly of simple oxides on GaN. A change of insulator within one group's values was 0.63 eV off, against 1.03 eV for predicting no change, but among the metal oxides alone it was hardly better than predicting no change. Barriers for electrons failed the same check (1.6 eV off, no better than no change), and oxynitrides, the interface's own dipole and the other properties are unchecked.", "properties": {"barrier for holes": {"bar": "missed, with an error in a change of 0.63 eV, where 0.5 was allowed and predicting no change gives 1.03", "least_change_taken_as_resolved": "0.65 eV"}}, "failed": {"barrier for electrons": "an error in a change of 1.63 eV, against a bar of 0.50 and 1.60 for predicting no change"}}, "known_limit": "Against 12 measured cases on GaN and SiC, ten of this method's conduction edges were within about 0.8 eV, as often high as low. MgO's was about 3 eV too low, and that of an oxide of Al and Ti 1.5 eV too high. So a change in the barrier for electrons between insulators was no better than predicting none.", "caveats": ["By our own rule, a cell is partly crystallised if its cations' strongest Bragg peak is over half a perfect crystal's. Glassy ones have 0.15 to 0.4 of it, and some lie between.", "The hybrid's gaps of these glasses can miss those of real films by about 2 eV either way. Silica's is 9.9 eV against a measured 8.9 (Afanas'ev and Stesmans, 2000), and MgO's barriers on GaN are 2.3 eV for holes and 0.1 for electrons, against a measured 1.2 and 2.8 (Supardan and colleagues, 2019)."], "quench_ps": 13.8, "partly_crystallised": false, "strongest_bragg_peak_of_the_cations": 0.482, "barriers_ev": {"electrons": 0.621, "holes": 2.207}, "r2scan_gap_at_one_k_point_ev": 2.558, "largest_force_left_ev_angstrom": 0.053, "structure_from_learned_potential": {"lattice_angstrom": [[9.228, 5.328, 0.0], [-9.228, 5.328, 0.0], [0.0, 0.0, 45.844]], "sites_fractional": [["Si", 0.9992, 0.4998, 0.5976], ["Si", 0.1643, 0.8306, 0.5977], ["Si", 0.9971, 0.0005, 0.5991], ["Si", 0.1657, 0.3352, 0.5987], ["Si", 0.3347, 0.6672, 0.5978], ["Si", 0.3316, 0.1673, 0.5982], ["Si", 0.499, 0.4994, 0.5976], ["Si", 0.6678, 0.8358, 0.5976], ["Si", 0.4983, 0.9996, 0.5976], ["Si", 0.6637, 0.3319, 0.5978], ["Si", 0.8337, 0.6664, 0.5974], ["Si", 0.8329, 0.1672, 0.5981], ["C", 0.1671, 0.666, 0.584], ["C", 0.3314, 0.9997, 0.5845], ["C", 0.1654, 0.1675, 0.5851], ["C", 0.3331, 0.4999, 0.5841], ["C", 0.5004, 0.8343, 0.584], ["C", 0.4981, 0.3332, 0.5839], ["C", 0.6662, 0.6672, 0.5845], ["C", 0.8321, 0.001, 0.5839], ["C", 0.6657, 0.166, 0.5843], ["C", 0.8317, 0.4988, 0.584], ["C", 0.9995, 0.8341, 0.5843], ["C", 0.999, 0.3329, 0.5843], ["Si", 0.1668, 0.6665, 0.5429], ["Si", 0.3328, 0.0, 0.5431], ["Si", 0.1664, 0.1669, 0.5435], ["Si", 0.333, 0.4997, 0.543], ["Si", 0.5001, 0.8336, 0.5429], ["Si", 0.4995, 0.3333, 0.5429], ["Si", 0.6665, 0.6668, 0.543], ["Si", 0.8331, 0.0003, 0.543], ["Si", 0.6666, 0.1664, 0.543], ["Si", 0.833, 0.4997, 0.5429], ["Si", 1.0, 0.8337, 0.5431], ["Si", 0.9998, 0.3331, 0.5431], ["C", 0.1667, 0.5, 0.5292], ["C", 0.3333, 0.8333, 0.5292], ["C", 0.1667, 1.0, 0.5292], ["C", 0.3333, 0.3333, 0.5292], ["C", 0.5, 0.6667, 0.5292], ["C", 0.5, 0.1667, 0.5292], ["C", 0.6667, 0.5, 0.5292], ["C", 0.8333, 0.8333, 0.5292], ["C", 0.6667, 1.0, 0.5292], ["C", 0.8333, 0.3333, 0.5292], ["C", 0.0, 0.6667, 0.5292], ["C", 0.0, 0.1667, 0.5292], ["Si", 0.1667, 0.5, 0.4879], ["Si", 0.3333, 0.8333, 0.4879], ["Si", 0.1667, 1.0, 0.4879], ["Si", 0.3333, 0.3333, 0.4879], ["Si", 0.5, 0.6667, 0.4879], ["Si", 0.5, 0.1667, 0.4879], ["Si", 0.6667, 0.5, 0.4879], ["Si", 0.8333, 0.8333, 0.4879], ["Si", 0.6667, 1.0, 0.4879], ["Si", 0.8333, 0.3333, 0.4879], ["Si", 0.0, 0.6667, 0.4879], ["Si", 0.0, 0.1667, 0.4879], ["C", 0.1667, 0.6667, 0.4742], ["C", 0.3333, 0.0, 0.4742], ["C", 0.1667, 0.1667, 0.4742], ["C", 0.3333, 0.5, 0.4742], ["C", 0.5, 0.8333, 0.4742], ["C", 0.5, 0.3333, 0.4742], ["C", 0.6667, 0.6667, 0.4742], ["C", 0.8333, 0.0, 0.4742], ["C", 0.6667, 0.1667, 0.4742], ["C", 0.8333, 0.5, 0.4742], ["C", 0.0, 0.8333, 0.4742], ["C", 0.0, 0.3333, 0.4742], ["Si", 0.1667, 0.6667, 0.433], ["Si", 0.3333, 0.0, 0.433], ["Si", 0.1667, 0.1667, 0.433], ["Si", 0.3333, 0.5, 0.433], ["Si", 0.5, 0.8333, 0.433], ["Si", 0.5, 0.3333, 0.433], ["Si", 0.6667, 0.6667, 0.433], ["Si", 0.8333, 0.0, 0.433], ["Si", 0.6667, 0.1667, 0.433], ["Si", 0.8333, 0.5, 0.433], ["Si", 0.0, 0.8333, 0.433], ["Si", 0.0, 0.3333, 0.433], ["C", 1.0, 0.5, 0.4194], ["C", 0.1667, 0.8333, 0.4194], ["C", 0.0, 0.0, 0.4194], ["C", 0.1667, 0.3333, 0.4194], ["C", 0.3333, 0.6667, 0.4194], ["C", 0.3333, 0.1667, 0.4194], ["C", 0.5, 0.5, 0.4194], ["C", 0.6667, 0.8333, 0.4194], ["C", 0.5, 1.0, 0.4194], ["C", 0.6667, 0.3333, 0.4194], ["C", 0.8333, 0.6667, 0.4194], ["C", 0.8333, 0.1667, 0.4194], ["Si", 1.0, 0.5, 0.3781], ["Si", 0.1667, 0.8333, 0.3781], ["Si", 0.0, 0.0, 0.3781], ["Si", 0.1667, 0.3333, 0.3781], ["Si", 0.3333, 0.6667, 0.3781], ["Si", 0.3333, 0.1667, 0.3781], ["Si", 0.5, 0.5, 0.3781], ["Si", 0.6667, 0.8333, 0.3781], ["Si", 0.5, 1.0, 0.3781], ["Si", 0.6667, 0.3333, 0.3781], ["Si", 0.8333, 0.6667, 0.3781], ["Si", 0.8333, 0.1667, 0.3781], ["C", 0.1667, 0.6667, 0.3643], ["C", 0.3333, 0.0, 0.3643], ["C", 0.1667, 0.1667, 0.3643], ["C", 0.3333, 0.5, 0.3643], ["C", 0.5, 0.8333, 0.3643], ["C", 0.5, 0.3333, 0.3643], ["C", 0.6667, 0.6667, 0.3643], ["C", 0.8333, 0.0, 0.3643], ["C", 0.6667, 0.1667, 0.3643], ["C", 0.8333, 0.5, 0.3643], ["C", 0.0, 0.8333, 0.3643], ["C", 0.0, 0.3333, 0.3643], ["H", 0.1667, 0.6667, 0.341], ["H", 0.3333, 0.0, 0.341], ["H", 0.1667, 0.1667, 0.341], ["H", 0.3333, 0.5, 0.341], ["H", 0.5, 0.8333, 0.341], ["H", 0.5, 0.3333, 0.341], ["H", 0.6667, 0.6667, 0.341], ["H", 0.8333, 0.0, 0.341], ["H", 0.6667, 0.1667, 0.341], ["H", 0.8333, 0.5, 0.341], ["H", 0.0, 0.8333, 0.341], ["H", 0.0, 0.3333, 0.341], ["Si", 0.0058, 0.5056, 0.0006], ["Si", 0.1729, 0.8387, 0.9983], ["Si", 0.0052, 0.0057, 0.9987], ["Si", 0.1729, 0.3396, 0.0001], ["Si", 0.3385, 0.6748, 0.9985], ["Si", 0.3378, 0.1712, 0.0002], ["Si", 0.5037, 0.5044, 0.0007], ["Si", 0.6712, 0.8328, 0.0011], ["Si", 0.5081, 0.0059, 0.0003], ["Si", 0.6755, 0.341, 0.0011], ["Si", 0.8399, 0.6701, 0.0012], ["Si", 0.8389, 0.169, 0.9996], ["C", 0.1723, 0.6731, 0.0132], ["C", 0.339, 0.0042, 0.013], ["C", 0.1711, 0.171, 0.0135], ["C", 0.3376, 0.5069, 0.0133], ["C", 0.5056, 0.838, 0.0135], ["C", 0.5045, 0.3369, 0.0136], ["C", 0.6707, 0.6677, 0.0146], ["C", 0.8377, 0.0023, 0.0133], ["C", 0.6732, 0.1714, 0.0134], ["C", 0.8392, 0.5044, 0.015], ["C", 0.007, 0.8396, 0.0128], ["C", 0.004, 0.3358, 0.0133], ["Si", 0.1678, 0.6682, 0.0546], ["Si", 0.3339, 0.0003, 0.0547], ["Si", 0.1671, 0.1671, 0.0548], ["Si", 0.3338, 0.5015, 0.0547], ["Si", 0.5006, 0.834, 0.0548], ["Si", 0.5006, 0.3339, 0.055], ["Si", 0.6671, 0.6666, 0.0553], ["Si", 0.8343, 0.0005, 0.0548], ["Si", 0.6679, 0.1673, 0.055], ["Si", 0.8342, 0.5007, 0.0555], ["Si", 0.0016, 0.8347, 0.0545], ["Si", 0.0005, 0.3335, 0.0547], ["C", 0.1667, 0.5, 0.0685], ["C", 0.3333, 0.8333, 0.0685], ["C", 0.1667, 1.0, 0.0685], ["C", 0.3333, 0.3333, 0.0685], ["C", 0.5, 0.6667, 0.0685], ["C", 0.5, 0.1667, 0.0685], ["C", 0.6667, 0.5, 0.0685], ["C", 0.8333, 0.8333, 0.0685], ["C", 0.6667, 1.0, 0.0685], ["C", 0.8333, 0.3333, 0.0685], ["C", 0.0, 0.6667, 0.0685], ["C", 0.0, 0.1667, 0.0685], ["Si", 0.1667, 0.5, 0.1098], ["Si", 0.3333, 0.8333, 0.1098], ["Si", 0.1667, 1.0, 0.1098], ["Si", 0.3333, 0.3333, 0.1098], ["Si", 0.5, 0.6667, 0.1098], ["Si", 0.5, 0.1667, 0.1098], ["Si", 0.6667, 0.5, 0.1098], ["Si", 0.8333, 0.8333, 0.1098], ["Si", 0.6667, 1.0, 0.1098], ["Si", 0.8333, 0.3333, 0.1098], ["Si", 0.0, 0.6667, 0.1098], ["Si", 0.0, 0.1667, 0.1098], ["C", 0.1667, 0.6667, 0.1236], ["C", 0.3333, 0.0, 0.1236], ["C", 0.1667, 0.1667, 0.1236], ["C", 0.3333, 0.5, 0.1236], ["C", 0.5, 0.8333, 0.1236], ["C", 0.5, 0.3333, 0.1236], ["C", 0.6667, 0.6667, 0.1236], ["C", 0.8333, 0.0, 0.1236], ["C", 0.6667, 0.1667, 0.1236], ["C", 0.8333, 0.5, 0.1236], ["C", 0.0, 0.8333, 0.1236], ["C", 0.0, 0.3333, 0.1236], ["Si", 0.1667, 0.6667, 0.1648], ["Si", 0.3333, 0.0, 0.1648], ["Si", 0.1667, 0.1667, 0.1648], ["Si", 0.3333, 0.5, 0.1648], ["Si", 0.5, 0.8333, 0.1648], ["Si", 0.5, 0.3333, 0.1648], ["Si", 0.6667, 0.6667, 0.1648], ["Si", 0.8333, 0.0, 0.1648], ["Si", 0.6667, 0.1667, 0.1648], ["Si", 0.8333, 0.5, 0.1648], ["Si", 0.0, 0.8333, 0.1648], ["Si", 0.0, 0.3333, 0.1648], ["C", 1.0, 0.5, 0.1784], ["C", 0.1667, 0.8333, 0.1784], ["C", 0.0, 0.0, 0.1784], ["C", 0.1667, 0.3333, 0.1784], ["C", 0.3333, 0.6667, 0.1784], ["C", 0.3333, 0.1667, 0.1784], ["C", 0.5, 0.5, 0.1784], ["C", 0.6667, 0.8333, 0.1784], ["C", 0.5, 1.0, 0.1784], ["C", 0.6667, 0.3333, 0.1784], ["C", 0.8333, 0.6667, 0.1784], ["C", 0.8333, 0.1667, 0.1784], ["Si", 1.0, 0.5, 0.2197], ["Si", 0.1667, 0.8333, 0.2197], ["Si", 0.0, 0.0, 0.2197], ["Si", 0.1667, 0.3333, 0.2197], ["Si", 0.3333, 0.6667, 0.2197], ["Si", 0.3333, 0.1667, 0.2197], ["Si", 0.5, 0.5, 0.2197], ["Si", 0.6667, 0.8333, 0.2197], ["Si", 0.5, 1.0, 0.2197], ["Si", 0.6667, 0.3333, 0.2197], ["Si", 0.8333, 0.6667, 0.2197], ["Si", 0.8333, 0.1667, 0.2197], ["C", 0.1667, 0.6667, 0.2334], ["C", 0.3333, 0.0, 0.2334], ["C", 0.1667, 0.1667, 0.2334], ["C", 0.3333, 0.5, 0.2334], ["C", 0.5, 0.8333, 0.2334], ["C", 0.5, 0.3333, 0.2334], ["C", 0.6667, 0.6667, 0.2334], ["C", 0.8333, 0.0, 0.2334], ["C", 0.6667, 0.1667, 0.2334], ["C", 0.8333, 0.5, 0.2334], ["C", 0.0, 0.8333, 0.2334], ["C", 0.0, 0.3333, 0.2334], ["H", 0.1667, 0.6667, 0.2568], ["H", 0.3333, 0.0, 0.2568], ["H", 0.1667, 0.1667, 0.2568], ["H", 0.3333, 0.5, 0.2568], ["H", 0.5, 0.8333, 0.2568], ["H", 0.5, 0.3333, 0.2568], ["H", 0.6667, 0.6667, 0.2568], ["H", 0.8333, 0.0, 0.2568], ["H", 0.6667, 0.1667, 0.2568], ["H", 0.8333, 0.5, 0.2568], ["H", 0.0, 0.8333, 0.2568], ["H", 0.0, 0.3333, 0.2568], ["O", 0.0074, 0.235, 0.8521], ["Sc", 0.997, 0.3551, 0.663], ["Sc", 0.1637, 0.255, 0.8142], ["Sc", 0.6427, 0.1866, 0.7713], ["Sc", 0.8493, 0.0153, 0.6633], ["O", 0.4934, 0.9956, 0.6337], ["O", 0.6945, 0.0745, 0.8552], ["O", 0.0042, 0.5083, 0.9657], ["Sc", 0.8506, 0.7443, 0.8843], ["O", 0.166, 0.5857, 0.7485], ["O", 0.9824, 0.6611, 0.7013], ["Sc", 0.6577, 0.8353, 0.7523], ["O", 0.8698, 0.0851, 0.9047], ["O", 0.3601, 0.0357, 0.9136], ["Sc", 0.6183, 0.6567, 0.8255], ["Mg", 0.3391, 0.1951, 0.887], ["Sc", 0.9877, 0.8632, 0.7128], ["O", 0.3513, 0.8525, 0.6873], ["O", 0.332, 0.7341, 0.7969], ["Sc", 0.3649, 0.8567, 0.9378], ["O", 0.0019, 0.1863, 0.6849], ["O", 0.5024, 0.5052, 0.9647], ["O", 0.6904, 0.2522, 0.9088], ["O", 0.5454, 0.9205, 0.9087], ["O", 0.8055, 0.3359, 0.7436], ["Sc", 0.6898, 0.6772, 0.6598], ["O", 0.999, 0.5041, 0.6331], ["O", 0.3459, 0.7002, 0.9632], ["O", 0.1197, 0.0716, 0.7334], ["O", 0.1704, 0.5207, 0.6842], ["O", 0.8561, 0.8972, 0.8551], ["Sc", 0.8733, 0.2702, 0.8783], ["O", 0.6522, 0.4937, 0.7422], ["Sc", 0.9249, 0.8865, 0.7955], ["O", 0.6544, 0.0063, 0.6832], ["O", 0.9822, 0.0027, 0.6338], ["O", 0.1488, 0.3921, 0.7882], ["O", 0.8549, 0.8177, 0.7523], ["Sc", 0.714, 0.9737, 0.9364], ["Sc", 0.6818, 0.6406, 0.9413], ["Sc", 0.5237, 0.2042, 0.9384], ["O", 0.5024, 0.2149, 0.8628], ["Sc", 0.4854, 0.0193, 0.7166], ["Mg", 0.5464, 0.0787, 0.8834], ["Mg", 0.6668, 0.1724, 0.6586], ["O", 0.5006, 0.4982, 0.634], ["O", 0.4549, 0.5121, 0.8021], ["O", 0.3118, 0.2177, 0.7899], ["O", 0.9629, 0.5729, 0.7845], ["Sc", 0.5115, 0.8782, 0.814], ["O", 0.7202, 0.7879, 0.9095], ["O", 0.0427, 0.9084, 0.8981], ["Sc", 0.8102, 0.4609, 0.8173], ["Sc", 0.4184, 0.1739, 0.8231], ["O", 0.6772, 0.8538, 0.7962], ["O", 0.5109, 0.6671, 0.6814], ["O", 0.6572, 0.5048, 0.6842], ["Sc", 0.3261, 0.5064, 0.6613], ["O", 0.3369, 0.1677, 0.6343], ["O", 0.1189, 0.8984, 0.7895], ["O", 0.6073, 0.9975, 0.7495], ["O", 0.7975, 0.5677, 0.912], ["Sc", 0.1505, 0.9962, 0.9349], ["Sc", 0.1731, 0.1749, 0.6953], ["Mg", 0.5287, 0.5399, 0.7129], ["Sc", 0.175, 0.7457, 0.7771], ["O", 0.1673, 0.3525, 0.6344], ["O", 0.4852, 0.0488, 0.8059], ["O", 0.6715, 0.8388, 0.6342], ["O", 0.013, 0.0185, 0.9627], ["O", 0.828, 0.8398, 0.6874], ["O", 0.8257, 0.2809, 0.8], ["Sc", 0.0225, 0.2344, 0.9347], ["Sc", 0.9877, 0.4065, 0.7681], ["O", 0.3505, 0.6716, 0.6333], ["O", 0.5311, 0.7659, 0.8476], ["O", 0.6848, 0.3454, 0.9652], ["O", 0.7936, 0.6619, 0.8059], ["O", 0.8328, 0.1712, 0.6344], ["Sc", 0.5026, 0.8368, 0.6617], ["Sc", 0.5034, 0.3299, 0.6611], ["O", 0.182, 0.3429, 0.9643], ["O", 0.1595, 0.8219, 0.6336], ["O", 0.6485, 0.3192, 0.6331], ["O", 0.9887, 0.3778, 0.9134], ["Mg", 0.8182, 0.624, 0.7653], ["O", 0.8392, 0.6663, 0.9659], ["Sc", 0.6787, 0.8956, 0.8749], ["O", 0.6772, 0.5782, 0.8601], ["Mg", 0.8473, 0.1347, 0.8223], ["O", 0.6043, 0.3415, 0.8013], ["O", 0.1896, 0.857, 0.9619], ["O", 0.98, 0.088, 0.8018], ["Mg", 0.9918, 0.6596, 0.6545], ["O", 0.8227, 0.3422, 0.6809], ["Sc", 0.6579, 0.4088, 0.8821], ["Sc", 0.2555, 0.0524, 0.7591], ["O", 0.488, 0.1541, 0.6829], ["O", 0.2281, 0.1599, 0.8497], ["O", 0.3413, 0.1768, 0.9638], ["Sc", 0.7832, 0.4471, 0.7098], ["O", 0.8401, 0.1587, 0.9631], ["O", 0.1792, 0.1944, 0.9131], ["O", 0.1498, 0.982, 0.6836], ["O", 0.8356, 0.665, 0.6332], ["Mg", 0.343, 0.3458, 0.9418], ["Sc", 0.0356, 0.0779, 0.8741], ["Sc", 0.1869, 0.6816, 0.7104], ["O", 0.4889, 0.3487, 0.9139], ["Mg", 0.3282, 0.57, 0.7757], ["O", 0.4712, 0.1668, 0.7468], ["Sc", 0.3055, 0.9883, 0.6591], ["Sc", 0.4972, 0.3978, 0.7736], ["O", 0.2537, 0.8728, 0.74], ["Sc", 0.8621, 0.4425, 0.9352], ["O", 0.5183, 0.015, 0.9635], ["O", 0.6733, 0.8189, 0.9653], ["O", 0.4924, 0.639, 0.7464], ["O", 0.8313, 0.4179, 0.8582], ["O", 0.36, 0.3649, 0.6894]]}, "structure_after_r2scan": {"lattice_angstrom": [[9.228, 5.328, 0.0], [-9.228, 5.328, 0.0], [0.0, 0.0, 45.844]], "sites_fractional": [["Si", 0.9972, 0.4979, 0.5975], ["Si", 0.1631, 0.8291, 0.5978], ["Si", 0.9962, 0.9988, 0.599], ["Si", 0.1639, 0.3334, 0.5984], ["Si", 0.3328, 0.6653, 0.5977], ["Si", 0.3298, 0.1646, 0.5982], ["Si", 0.4973, 0.4976, 0.5975], ["Si", 0.6662, 0.8337, 0.5978], ["Si", 0.4963, 0.9972, 0.5977], ["Si", 0.6627, 0.331, 0.5975], ["Si", 0.8319, 0.6651, 0.5973], ["Si", 0.8317, 0.1652, 0.5978], ["C", 0.1656, 0.6645, 0.5842], ["C", 0.3301, 0.9979, 0.5846], ["C", 0.1643, 0.1661, 0.5851], ["C", 0.3317, 0.4985, 0.5842], ["C", 0.4991, 0.8325, 0.5842], ["C", 0.4965, 0.3314, 0.584], ["C", 0.6646, 0.6658, 0.5846], ["C", 0.831, 0.9991, 0.5841], ["C", 0.6642, 0.1644, 0.5844], ["C", 0.8305, 0.498, 0.584], ["C", 0.9985, 0.8327, 0.5844], ["C", 0.9976, 0.3316, 0.5842], ["Si", 0.1665, 0.6662, 0.543], ["Si", 0.3326, 0.9996, 0.5431], ["Si", 0.1662, 0.1666, 0.5435], ["Si", 0.3329, 0.4995, 0.543], ["Si", 0.5001, 0.8333, 0.543], ["Si", 0.4991, 0.3329, 0.5429], ["Si", 0.6663, 0.6666, 0.543], ["Si", 0.8328, 0.9998, 0.543], ["Si", 0.6663, 0.1661, 0.5431], ["Si", 0.8328, 0.4995, 0.5429], ["Si", 0.9999, 0.8334, 0.5432], ["Si", 0.9995, 0.3328, 0.543], ["C", 0.1667, 0.5, 0.5292], ["C", 0.3333, 0.8333, 0.5292], ["C", 0.1667, 1.0, 0.5292], ["C", 0.3333, 0.3333, 0.5292], ["C", 0.5, 0.6667, 0.5292], ["C", 0.5, 0.1667, 0.5292], ["C", 0.6667, 0.5, 0.5292], ["C", 0.8333, 0.8333, 0.5292], ["C", 0.6667, 1.0, 0.5292], ["C", 0.8333, 0.3333, 0.5292], ["C", 0.0, 0.6667, 0.5292], ["C", 0.0, 0.1667, 0.5292], ["Si", 0.1667, 0.5, 0.4879], ["Si", 0.3333, 0.8333, 0.4879], ["Si", 0.1667, 1.0, 0.4879], ["Si", 0.3333, 0.3333, 0.4879], ["Si", 0.5, 0.6667, 0.4879], ["Si", 0.5, 0.1667, 0.4879], ["Si", 0.6667, 0.5, 0.4879], ["Si", 0.8333, 0.8333, 0.4879], ["Si", 0.6667, 1.0, 0.4879], ["Si", 0.8333, 0.3333, 0.4879], ["Si", 0.0, 0.6667, 0.4879], ["Si", 0.0, 0.1667, 0.4879], ["C", 0.1667, 0.6667, 0.4742], ["C", 0.3333, 0.0, 0.4742], ["C", 0.1667, 0.1667, 0.4742], ["C", 0.3333, 0.5, 0.4742], ["C", 0.5, 0.8333, 0.4742], ["C", 0.5, 0.3333, 0.4742], ["C", 0.6667, 0.6667, 0.4742], ["C", 0.8333, 0.0, 0.4742], ["C", 0.6667, 0.1667, 0.4742], ["C", 0.8333, 0.5, 0.4742], ["C", 0.0, 0.8333, 0.4742], ["C", 0.0, 0.3333, 0.4742], ["Si", 0.1667, 0.6667, 0.433], ["Si", 0.3333, 0.0, 0.433], ["Si", 0.1667, 0.1667, 0.433], ["Si", 0.3333, 0.5, 0.433], ["Si", 0.5, 0.8333, 0.433], ["Si", 0.5, 0.3333, 0.433], ["Si", 0.6667, 0.6667, 0.433], ["Si", 0.8333, 0.0, 0.433], ["Si", 0.6667, 0.1667, 0.433], ["Si", 0.8333, 0.5, 0.433], ["Si", 0.0, 0.8333, 0.433], ["Si", 0.0, 0.3333, 0.433], ["C", 1.0, 0.5, 0.4194], ["C", 0.1667, 0.8333, 0.4194], ["C", 0.0, 0.0, 0.4194], ["C", 0.1667, 0.3333, 0.4194], ["C", 0.3333, 0.6667, 0.4194], ["C", 0.3333, 0.1667, 0.4194], ["C", 0.5, 0.5, 0.4194], ["C", 0.6667, 0.8333, 0.4194], ["C", 0.5, 1.0, 0.4194], ["C", 0.6667, 0.3333, 0.4194], ["C", 0.8333, 0.6667, 0.4194], ["C", 0.8333, 0.1667, 0.4194], ["Si", 1.0, 0.5, 0.3781], ["Si", 0.1667, 0.8333, 0.3781], ["Si", 0.0, 0.0, 0.3781], ["Si", 0.1667, 0.3333, 0.3781], ["Si", 0.3333, 0.6667, 0.3781], ["Si", 0.3333, 0.1667, 0.3781], ["Si", 0.5, 0.5, 0.3781], ["Si", 0.6667, 0.8333, 0.3781], ["Si", 0.5, 1.0, 0.3781], ["Si", 0.6667, 0.3333, 0.3781], ["Si", 0.8333, 0.6667, 0.3781], ["Si", 0.8333, 0.1667, 0.3781], ["C", 0.1667, 0.6667, 0.3643], ["C", 0.3333, 0.0, 0.3643], ["C", 0.1667, 0.1667, 0.3643], ["C", 0.3333, 0.5, 0.3643], ["C", 0.5, 0.8333, 0.3643], ["C", 0.5, 0.3333, 0.3643], ["C", 0.6667, 0.6667, 0.3643], ["C", 0.8333, 0.0, 0.3643], ["C", 0.6667, 0.1667, 0.3643], ["C", 0.8333, 0.5, 0.3643], ["C", 0.0, 0.8333, 0.3643], ["C", 0.0, 0.3333, 0.3643], ["H", 0.1667, 0.6667, 0.341], ["H", 0.3333, 0.0, 0.341], ["H", 0.1667, 0.1667, 0.341], ["H", 0.3333, 0.5, 0.341], ["H", 0.5, 0.8333, 0.341], ["H", 0.5, 0.3333, 0.341], ["H", 0.6667, 0.6667, 0.341], ["H", 0.8333, 0.0, 0.341], ["H", 0.6667, 0.1667, 0.341], ["H", 0.8333, 0.5, 0.341], ["H", 0.0, 0.8333, 0.341], ["H", 0.0, 0.3333, 0.341], ["Si", 0.0016, 0.502, 0.0], ["Si", 0.1688, 0.8342, 0.999], ["Si", 0.002, 0.0029, 0.999], ["Si", 0.1689, 0.3355, 0.9998], ["Si", 0.3345, 0.6695, 0.9989], ["Si", 0.3335, 0.1669, 0.0006], ["Si", 0.4998, 0.5, 0.0004], ["Si", 0.6685, 0.8305, 0.0002], ["Si", 0.5038, 0.0011, 0.0005], ["Si", 0.6705, 0.3367, 0.0009], ["Si", 0.8377, 0.6684, 0.0007], ["Si", 0.8352, 0.1669, 1.0], ["C", 0.1684, 0.6686, 0.0133], ["C", 0.336, 0.0006, 0.0131], ["C", 0.168, 0.1682, 0.0136], ["C", 0.3343, 0.5026, 0.0131], ["C", 0.5028, 0.8343, 0.0133], ["C", 0.501, 0.3335, 0.0136], ["C", 0.6678, 0.6654, 0.0139], ["C", 0.8344, 0.9998, 0.0132], ["C", 0.6691, 0.168, 0.0135], ["C", 0.8355, 0.5014, 0.0144], ["C", 0.004, 0.837, 0.013], ["C", 0.0014, 0.3336, 0.0132], ["Si", 0.1669, 0.6671, 0.0546], ["Si", 0.3336, 0.9998, 0.0547], ["Si", 0.1666, 0.1667, 0.0548], ["Si", 0.3332, 0.5006, 0.0546], ["Si", 0.5003, 0.8333, 0.0547], ["Si", 0.5001, 0.3334, 0.0549], ["Si", 0.6666, 0.6662, 0.055], ["Si", 0.8337, 0.9999, 0.0547], ["Si", 0.6671, 0.1667, 0.0549], ["Si", 0.8336, 0.5002, 0.0551], ["Si", 0.001, 0.8342, 0.0545], ["Si", 0.0002, 0.3331, 0.0546], ["C", 0.1667, 0.5, 0.0685], ["C", 0.3333, 0.8333, 0.0685], ["C", 0.1667, 1.0, 0.0685], ["C", 0.3333, 0.3333, 0.0685], ["C", 0.5, 0.6667, 0.0685], ["C", 0.5, 0.1667, 0.0685], ["C", 0.6667, 0.5, 0.0685], ["C", 0.8333, 0.8333, 0.0685], ["C", 0.6667, 1.0, 0.0685], ["C", 0.8333, 0.3333, 0.0685], ["C", 0.0, 0.6667, 0.0685], ["C", 0.0, 0.1667, 0.0685], ["Si", 0.1667, 0.5, 0.1098], ["Si", 0.3333, 0.8333, 0.1098], ["Si", 0.1667, 1.0, 0.1098], ["Si", 0.3333, 0.3333, 0.1098], ["Si", 0.5, 0.6667, 0.1098], ["Si", 0.5, 0.1667, 0.1098], ["Si", 0.6667, 0.5, 0.1098], ["Si", 0.8333, 0.8333, 0.1098], ["Si", 0.6667, 1.0, 0.1098], ["Si", 0.8333, 0.3333, 0.1098], ["Si", 0.0, 0.6667, 0.1098], ["Si", 0.0, 0.1667, 0.1098], ["C", 0.1667, 0.6667, 0.1236], ["C", 0.3333, 0.0, 0.1236], ["C", 0.1667, 0.1667, 0.1236], ["C", 0.3333, 0.5, 0.1236], ["C", 0.5, 0.8333, 0.1236], ["C", 0.5, 0.3333, 0.1236], ["C", 0.6667, 0.6667, 0.1236], ["C", 0.8333, 0.0, 0.1236], ["C", 0.6667, 0.1667, 0.1236], ["C", 0.8333, 0.5, 0.1236], ["C", 0.0, 0.8333, 0.1236], ["C", 0.0, 0.3333, 0.1236], ["Si", 0.1667, 0.6667, 0.1648], ["Si", 0.3333, 0.0, 0.1648], ["Si", 0.1667, 0.1667, 0.1648], ["Si", 0.3333, 0.5, 0.1648], ["Si", 0.5, 0.8333, 0.1648], ["Si", 0.5, 0.3333, 0.1648], ["Si", 0.6667, 0.6667, 0.1648], ["Si", 0.8333, 0.0, 0.1648], ["Si", 0.6667, 0.1667, 0.1648], ["Si", 0.8333, 0.5, 0.1648], ["Si", 0.0, 0.8333, 0.1648], ["Si", 0.0, 0.3333, 0.1648], ["C", 1.0, 0.5, 0.1784], ["C", 0.1667, 0.8333, 0.1784], ["C", 0.0, 0.0, 0.1784], ["C", 0.1667, 0.3333, 0.1784], ["C", 0.3333, 0.6667, 0.1784], ["C", 0.3333, 0.1667, 0.1784], ["C", 0.5, 0.5, 0.1784], ["C", 0.6667, 0.8333, 0.1784], ["C", 0.5, 1.0, 0.1784], ["C", 0.6667, 0.3333, 0.1784], ["C", 0.8333, 0.6667, 0.1784], ["C", 0.8333, 0.1667, 0.1784], ["Si", 1.0, 0.5, 0.2197], ["Si", 0.1667, 0.8333, 0.2197], ["Si", 0.0, 0.0, 0.2197], ["Si", 0.1667, 0.3333, 0.2197], ["Si", 0.3333, 0.6667, 0.2197], ["Si", 0.3333, 0.1667, 0.2197], ["Si", 0.5, 0.5, 0.2197], ["Si", 0.6667, 0.8333, 0.2197], ["Si", 0.5, 1.0, 0.2197], ["Si", 0.6667, 0.3333, 0.2197], ["Si", 0.8333, 0.6667, 0.2197], ["Si", 0.8333, 0.1667, 0.2197], ["C", 0.1667, 0.6667, 0.2334], ["C", 0.3333, 0.0, 0.2334], ["C", 0.1667, 0.1667, 0.2334], ["C", 0.3333, 0.5, 0.2334], ["C", 0.5, 0.8333, 0.2334], ["C", 0.5, 0.3333, 0.2334], ["C", 0.6667, 0.6667, 0.2334], ["C", 0.8333, 0.0, 0.2334], ["C", 0.6667, 0.1667, 0.2334], ["C", 0.8333, 0.5, 0.2334], ["C", 0.0, 0.8333, 0.2334], ["C", 0.0, 0.3333, 0.2334], ["H", 0.1667, 0.6667, 0.2568], ["H", 0.3333, 0.0, 0.2568], ["H", 0.1667, 0.1667, 0.2568], ["H", 0.3333, 0.5, 0.2568], ["H", 0.5, 0.8333, 0.2568], ["H", 0.5, 0.3333, 0.2568], ["H", 0.6667, 0.6667, 0.2568], ["H", 0.8333, 0.0, 0.2568], ["H", 0.6667, 0.1667, 0.2568], ["H", 0.8333, 0.5, 0.2568], ["H", 0.0, 0.8333, 0.2568], ["H", 0.0, 0.3333, 0.2568], ["O", 0.9831, 0.2001, 0.852], ["Sc", 0.9922, 0.3485, 0.6625], ["Sc", 0.135, 0.224, 0.8139], ["Sc", 0.6165, 0.155, 0.7727], ["Sc", 0.8483, 0.0074, 0.6629], ["O", 0.4902, 0.9908, 0.634], ["O", 0.6717, 0.0417, 0.8562], ["O", 0.9964, 0.5015, 0.965], ["Sc", 0.8316, 0.7098, 0.8827], ["O", 0.137, 0.558, 0.7484], ["O", 0.9677, 0.641, 0.699], ["Sc", 0.6442, 0.8139, 0.7535], ["O", 0.8449, 0.054, 0.9061], ["O", 0.3402, 0.0138, 0.9142], ["Sc", 0.5924, 0.6243, 0.8253], ["Mg", 0.3195, 0.1699, 0.8871], ["Sc", 0.987, 0.8482, 0.7146], ["O", 0.3523, 0.8524, 0.6907], ["O", 0.3036, 0.7047, 0.7966], ["Sc", 0.3471, 0.8379, 0.9383], ["O", 0.998, 0.1798, 0.6844], ["O", 0.4963, 0.4954, 0.9643], ["O", 0.6706, 0.2175, 0.9098], ["O", 0.521, 0.8921, 0.909], ["O", 0.7757, 0.3061, 0.7435], ["Sc", 0.6872, 0.6725, 0.6607], ["O", 0.9941, 0.4993, 0.633], ["O", 0.3391, 0.6886, 0.9635], ["O", 0.1064, 0.0603, 0.7345], ["O", 0.1648, 0.5149, 0.6838], ["O", 0.8353, 0.866, 0.8543], ["Sc", 0.8525, 0.2366, 0.8787], ["O", 0.6266, 0.4662, 0.7427], ["Sc", 0.9051, 0.857, 0.7981], ["O", 0.6507, 0.0032, 0.6831], ["O", 0.9824, 0.9994, 0.6338], ["O", 0.1243, 0.3633, 0.7878], ["O", 0.8395, 0.7945, 0.7537], ["Sc", 0.6881, 0.9797, 0.9383], ["Sc", 0.6769, 0.6286, 0.9414], ["Sc", 0.5065, 0.1871, 0.939], ["O", 0.4806, 0.1852, 0.8629], ["Sc", 0.516, 0.0269, 0.7129], ["Mg", 0.5243, 0.0503, 0.8837], ["Mg", 0.6642, 0.1685, 0.6565], ["O", 0.497, 0.4948, 0.6341], ["O", 0.4338, 0.4853, 0.8002], ["O", 0.2853, 0.1865, 0.7908], ["O", 0.9323, 0.5385, 0.7855], ["Sc", 0.4821, 0.8414, 0.8152], ["O", 0.6933, 0.7411, 0.906], ["O", 0.0197, 0.8782, 0.8988], ["Sc", 0.7792, 0.4294, 0.8185], ["Sc", 0.3889, 0.1379, 0.8236], ["O", 0.65, 0.8229, 0.7976], ["O", 0.5054, 0.6607, 0.6815], ["O", 0.65, 0.4972, 0.6847], ["Sc", 0.32, 0.4992, 0.6612], ["O", 0.3336, 0.1615, 0.6344], ["O", 0.1009, 0.8735, 0.7941], ["O", 0.5975, 0.977, 0.7499], ["O", 0.7827, 0.5378, 0.9121], ["Sc", 0.1321, 0.9738, 0.9349], ["Sc", 0.1647, 0.1643, 0.6964], ["Mg", 0.5148, 0.5255, 0.7132], ["Sc", 0.1368, 0.7109, 0.7786], ["O", 0.1634, 0.3486, 0.6341], ["O", 0.4609, 0.0156, 0.8071], ["O", 0.6679, 0.835, 0.6346], ["O", 0.0081, 0.0153, 0.963], ["O", 0.8274, 0.8338, 0.6878], ["O", 0.7998, 0.2495, 0.8004], ["Sc", 0.0111, 0.2073, 0.9355], ["Sc", 0.9586, 0.3741, 0.7684], ["O", 0.3472, 0.6684, 0.6335], ["O", 0.5056, 0.7298, 0.8487], ["O", 0.6724, 0.3342, 0.9648], ["O", 0.7698, 0.6325, 0.8061], ["O", 0.8305, 0.1661, 0.6341], ["Sc", 0.4951, 0.8278, 0.6617], ["Sc", 0.499, 0.326, 0.6602], ["O", 0.173, 0.3328, 0.9638], ["O", 0.1597, 0.8207, 0.6338], ["O", 0.6474, 0.3187, 0.6328], ["O", 0.9737, 0.3479, 0.9131], ["Mg", 0.7923, 0.5971, 0.7656], ["O", 0.8405, 0.6708, 0.9654], ["Sc", 0.6536, 0.8607, 0.8764], ["O", 0.6617, 0.5388, 0.8578], ["Mg", 0.8186, 0.0999, 0.8225], ["O", 0.5765, 0.3071, 0.8016], ["O", 0.1823, 0.8474, 0.9627], ["O", 0.9526, 0.058, 0.8011], ["Mg", 0.988, 0.6561, 0.6539], ["O", 0.8154, 0.3284, 0.6812], ["Sc", 0.6399, 0.3783, 0.8825], ["Sc", 0.2296, 0.0214, 0.7601], ["O", 0.4921, 0.1555, 0.6823], ["O", 0.2034, 0.1273, 0.8502], ["O", 0.3331, 0.1677, 0.9642], ["Sc", 0.7713, 0.4319, 0.7091], ["O", 0.8323, 0.1593, 0.9634], ["O", 0.1609, 0.1682, 0.9128], ["O", 0.1467, 0.9742, 0.6847], ["O", 0.8316, 0.6628, 0.6332], ["Mg", 0.3341, 0.334, 0.942], ["Sc", 0.0131, 0.0458, 0.8742], ["Sc", 0.1698, 0.667, 0.7113], ["O", 0.4706, 0.3247, 0.9134], ["Mg", 0.3036, 0.5442, 0.7746], ["O", 0.4439, 0.1311, 0.7476], ["Sc", 0.303, 0.9847, 0.66], ["Sc", 0.4708, 0.3611, 0.7733], ["O", 0.1595, 0.8215, 0.7404], ["Sc", 0.8512, 0.4143, 0.9353], ["O", 0.5107, 0.0038, 0.9632], ["O", 0.6702, 0.8214, 0.964], ["O", 0.474, 0.6255, 0.7458], ["O", 0.8102, 0.3824, 0.8587], ["O", 0.3506, 0.3547, 0.6891]]}, "definitions": "The barrier for holes is the channel's valence edge less the insulator's, and that for electrons is the insulator's conduction edge less the channel's. By our own rule, the glass's valence edge passes over one filled level for every 20 anions, which in oxides usually puts it 0.2 to 0.7 eV under the highest, and with nitrogen can put it further. Its conduction edge passes over up to as many empty levels that are spread over fewer than ten atoms.", "run_times": ["r²SCAN and HSE06 on the channel's crystal (8 atoms): 8 s on 16 vCPUs (Intel Xeon).", "melt, quench and vibrations of the glass with PET-MAD, 6 runs (108 atoms): 2,223 to 2,341 s each on 4 vCPUs (AMD EPYC).", "r²SCAN relaxation of the glass in the DFT code, 6 runs (108 atoms): 92 to 402 s each on 16 vCPUs (AMD EPYC, Intel Xeon).", "levels of the glass in the DFT code, once with HSE06 and twice with dielectric-dependent PBE0, 6 runs (108 atoms): 255 to 355 s each on 16 vCPUs (AMD EPYC).", "melt and quench of the insulator on the channel with PET-MAD, 10 runs (288 atoms): 743 to 9,118 s each on 16 vCPUs (AMD EPYC, Intel Xeon).", "r²SCAN relaxation of the stack in the DFT code, 10 runs (384 atoms): 229 to 581 s each on 16 vCPUs (AMD EPYC, Intel Xeon)."]}